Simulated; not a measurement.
{"conductor": "Al (fcc)", "boundary": "Σ33 (225)[1-10] symmetric tilt boundary", "disorientation_deg": 59.0, "series": ["The resistance of grain boundaries in Al (fcc): symmetric tilt about [1-10]", "The resistance of the Σ33 (225)[1-10] symmetric tilt boundary in cubic conductors"], "method": "Landauer transmission at zero bias between two semi-infinite perfect crystals, from plane-wave PAW DFT in our DFT code, in r²SCAN, PBEsol and LAK (the meta-GGA of Lebeda, Aschebrock and Kümmel), all on one structure. The junction's potential comes from a slab of 158 atoms, with about 15 Å or more of each crystal, k-points that span 38 Å or more, a Gaussian smearing of 0.1 eV and no search for lower electronic states. Each crystal's potential comes from a bulk run of its own. The plane waves fade out smoothly around 300 eV in r²SCAN, 300 eV in PBEsol and 570 eV in LAK. The conductance per area, G, is averaged over the electrons' energies at 300 K, with the atoms at rest, and is summed over 527 inequivalent k-points in r²SCAN, which the program refined. With G₁ and G₂ the perfect crystals' ballistic conductances, the specific resistance is 1/G − (1/G₁ + 1/G₂)/2, a formula that takes the arriving electrons' directions to be randomised. 1 fΩ m² is 10⁻¹⁵ Ω m². In r²SCAN, PBEsol and LAK we left out the program's second self-consistent run, at 300 K and on refined k-points.", "structure_found_by": "The clean boundary is flat, ordered and at 0 K. 8,683 trials on interatomic potentials, ranked by the learned potential PET-MAD, proposed its forms. r²SCAN relaxed the best in a periodic bicrystal, whose boundaries are about 13 Å apart, and this is the lowest that ended soundly, or the simplest that ties with it. It was then set between two perfect crystals at r²SCAN's lattice, which were held at the offset of that bicrystal's grains, and r²SCAN relaxed the 25 Å between them again, in a slab with about 7 Å or more of each.", "tests": "On 15 ordered grain boundaries in 11 conductors, 25 Å of each crystal in the slab changed the resistance by at most 0.5%. Relaxing a region about 10 Å thicker around each of those boundaries changed its resistance by at most 2%. As a second code, SIESTA with TBtrans repeated 200 of our smaller ordered boundaries in PBEsol, on the same structures and by the same formula. Of those, 95 had a guest, and 183 were drawn at random. It gave no result on 2 more. Our DFT code's whole resistance differed from SIESTA's by a median 1.3%, and by at most 20%.", "lab_check": "This method missed its lab check. As a share of what measured polycrystals show for each boundary crossed, which is itself uncertain by up to twofold, the median resistance of clean coincidence boundaries was about 90% in Al, 20% in Cu and 20% in Ni. Against less certain measurements it was about 50% in Au and 80% in Mo. Aluminium's coherent twin resisted 9 times as much as in its one measurement, in each of two programs. Earlier studies by this method missed too, as real boundaries in bulk metals resisted more than the calculated ones.", "doubts": ["Some of these results are doubtful; see the notes after them."], "results": {"r²SCAN": {"specific_resistance_fOhm_m2": 0.396, "conductance_per_fOhm_m2": 0.9121, "perfect_crystal's_ballistic_conductance_per_fOhm_m2": 1.43, "percent_of_channels_reflected": 36.1, "program's_estimate_of_the_k_sum's_error_in_the_conductance_percent": 0.7}, "PBEsol": {"specific_resistance_fOhm_m2": 0.35, "conductance_per_fOhm_m2": 0.9862, "perfect_crystal's_ballistic_conductance_per_fOhm_m2": 1.51, "percent_of_channels_reflected": 34.5, "program's_estimate_of_the_k_sum's_error_in_the_conductance_percent": 0.8}, "LAK": {"specific_resistance_fOhm_m2": 0.406, "conductance_per_fOhm_m2": 0.8929, "perfect_crystal's_ballistic_conductance_per_fOhm_m2": 1.4, "percent_of_channels_reflected": 36.2, "program's_estimate_of_the_k_sum's_error_in_the_conductance_percent": 0.6}}, "range_across_methods_as_percent_of_their_mean": 14.5, "resistivity_that_one_such_boundary_across_a_line_every_10_nm_would_add_uOhm_cm": {"r²SCAN": 3.96, "PBEsol": 3.5, "LAK": 4.06}, "copper_calculated_likewise": {"boundary": "Σ33 (225)[1-10] symmetric tilt boundary", "specific_resistance_fOhm_m2": {"r²SCAN": 0.0874, "PBEsol": 0.0869, "LAK": 0.0902}, "this_boundary's_over_that": {"r²SCAN": 4.5, "PBEsol": 4.0, "LAK": 4.5}}, "the_boundary": {"about": "In r²SCAN, for the clean boundary in the periodic bicrystal. A bond joins atoms within 3.41 Å. An atom is disturbed if its neighbours lie, as a root mean square, over a tenth of the shortest bond from their places in either grain. The grains are distorted even in their middles, so the bicrystal's two boundaries interact. ", "lattice_constants_A": [3.995, 3.995, 3.995], "energy_J_m2": 0.452, "excess_volume_A3_per_A2": 0.18, "repeat's_area_A2": 45.8, "the_boundary's_plane_is": "no mirror or glide plane", "disturbed_atoms_per_nm2": 34.9, "net_bonds_missing_per_nm2": 6.5, "shortest_distances_A": {"bicrystal": {"Al–Al": 2.65}, "bulk": {"Al–Al": 2.82}}}, "its_electrons": {"method": "r²SCAN", "percent_reflected_at_0.15_eV_below_the_Fermi_level_at_it_and_0.15_eV_above": [35, 36, 36]}, "structure": {"repeat_in_the_plane_A": [[2.8246, 0.0, 0.0], [0.0, 16.2264, 0.0]], "lower_crystal": {"fills_the_heights_below_A": 0.748, "vectors_A": [[-2.8246, 0.0, 0.0], [0.0, -16.2264, 0.0], [1.4123, 4.6712, 0.3477]], "atoms_A": [["Al", 2.118, 13.082, 6.484]]}, "atoms_between_A": [["Al", 2.118, 3.243, 0.901], ["Al", 0.706, 7.934, 1.265], ["Al", 2.118, 12.604, 1.624], ["Al", 0.706, 1.033, 1.958], ["Al", 2.118, 5.721, 2.29], ["Al", 0.706, 10.408, 2.667], ["Al", 2.118, 15.052, 3.01], ["Al", 0.706, 3.501, 3.316], ["Al", 2.118, 8.204, 3.692], ["Al", 0.706, 12.855, 4.072], ["Al", 2.118, 1.277, 4.371], ["Al", 0.706, 5.983, 4.686], ["Al", 2.118, 10.663, 5.106], ["Al", 0.706, 15.293, 5.445], ["Al", 2.118, 3.746, 5.707], ["Al", 0.706, 8.46, 6.118], ["Al", 2.118, 13.1, 6.542], ["Al", 0.706, 1.516, 6.799], ["Al", 2.118, 6.23, 7.076], ["Al", 0.706, 10.906, 7.577], ["Al", 2.118, 15.526, 7.894], ["Al", 0.706, 3.991, 8.084], ["Al", 2.118, 8.709, 8.557], ["Al", 0.706, 13.336, 9.055], ["Al", 2.118, 1.771, 9.233], ["Al", 0.706, 6.47, 9.445], ["Al", 2.118, 11.139, 10.061], ["Al", 0.706, 15.807, 10.307], ["Al", 2.118, 4.252, 10.425], ["Al", 0.706, 8.881, 11.017], ["Al", 2.118, 13.589, 11.621], ["Al", 0.706, 2.081, 11.687], ["Al", 2.118, 6.651, 11.807], ["Al", 0.706, 11.18, 12.521], ["Al", 0.706, 15.729, 12.977], ["Al", 2.118, 4.234, 13.055], ["Al", 2.118, 8.951, 13.618], ["Al", 2.118, 1.627, 14.102], ["Al", 0.706, 13.239, 14.206], ["Al", 0.706, 6.556, 14.149], ["Al", 0.706, 10.652, 15.409], ["Al", 0.706, 3.761, 15.307], ["Al", 2.118, 15.346, 15.39], ["Al", 2.118, 5.906, 16.356], ["Al", 0.706, 8.203, 16.855], ["Al", 0.706, 1.267, 16.52], ["Al", 2.118, 12.809, 16.634], ["Al", 2.118, 3.433, 17.653], ["Al", 0.706, 14.995, 17.8], ["Al", 2.118, 10.353, 17.965], ["Al", 0.706, 5.668, 18.675], ["Al", 2.118, 0.957, 18.924], ["Al", 0.706, 12.523, 19.108], ["Al", 2.118, 7.925, 19.434], ["Al", 0.706, 3.179, 20.011], ["Al", 2.118, 14.715, 20.234], ["Al", 0.706, 10.092, 20.492], ["Al", 2.118, 5.423, 21.029], ["Al", 0.706, 0.704, 21.324], ["Al", 2.118, 12.271, 21.582], ["Al", 0.706, 7.649, 21.938], ["Al", 2.118, 2.935, 22.389], ["Al", 0.706, 14.466, 22.663], ["Al", 2.118, 9.829, 22.974], ["Al", 0.706, 5.159, 23.408], ["Al", 2.118, 0.453, 23.724], ["Al", 0.706, 12.017, 24.033], ["Al", 2.118, 7.368, 24.392], ["Al", 0.706, 2.673, 24.773], ["Al", 2.118, 14.213, 25.095], ["Al", 0.706, 9.555, 25.432], ["Al", 2.118, 4.881, 25.813]], "upper_crystal": {"fills_the_heights_above_A": 25.963, "vectors_A": [[2.8246, 0.0, 0.0], [0.0, 16.2264, 0.0], [-1.4123, -4.6712, 0.3477]], "atoms_A": [["Al", 0.706, 3.144, 19.878]]}}, "notes_on_the_results": {"doubts": ["Few or none of the search's random starts led straight to this form, so a lower one may well exist.", "The bicrystal in which it was searched was distorted even in its grains' middles, so thicker grains may have another form.", "An atom moved by 0.3 Å in the last relaxation, so this form differs from the bicrystal's."]}, "run_times": ["r²SCAN relaxation between two leads, in our DFT code (112 atoms): 12 s on one H100.", "r²SCAN transmission in our DFT code (158 atoms): 69 s on one H100.", "PBEsol transmission in our DFT code (158 atoms): 61 s on one H100.", "LAK transmission in our DFT code (158 atoms): 103 s on one H100."]}